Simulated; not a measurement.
{"formula": "Y3Au3Sb4", "space_group": "I-43d", "property": "Mössbauer parameters", "of": {"nucleus": "197Au"}, "method": {"name": "r²SCAN", "program": "dft", "known_error": "Those of linear gold(I) were 11 to 38% too small, and those of square-planar gold(III) up to 1.9 mm/s off, most of all where the measured one is near zero."}, "notes": ["Spin–orbit coupling is left out, which can move the gradients at and beside Au and Sb. In our tests it moved some heavy elements' by next to nothing, and Bi's in Bi₂Se₃ by over half.", "The line was fitted to shifts from −1.47 to +2.45 mm/s, so one outside that range may be further off."], "caution": "The crystal's structure or ground state is in some doubt; see the notes after the results.", "structure": {"cell": {"a": 9.908}, "sites": [["Y", "12a", 0.375, 0, 0.25], ["Au", "12b", 0.875, 0, 0.25], ["Sb", "16c", 0.0867, 0.0867, 0.0867]], "relaxed_in": "r²SCAN", "starting_structure": "a measured one from the Crystallography Open Database"}, "values": {"sites": {"Au": {"isomer_shift_mm_per_s": null, "quadrupole_splitting_mm_per_s": 0.14, "Vzz_1e21_V_per_m2": 1.32, "asymmetry": 0, "Vzz_axis": "along ⟨100⟩"}}}, "ground_state": {"method": "r²SCAN", "program": "dft", "energy_above_hull_meV_per_atom": 0, "magnetic_order": "none"}, "notes_on_the_results": {"notes": ["The parameters are for atoms at rest. Velocities are for the γ ray of 77.3 keV. The splitting has the sign of eQVzz, for the ground level's tabulated quadrupole moment Q of +547 mb (Stone, IAEA, INDC(NDS)-0833, 2021).", "At Au the isomer shift comes out as +3.44 mm/s.", "By Löwdin's projections in the DFT code, Au's d orbitals hold 9.59 electrons, and dxy + dx²−y² − (dxz + dyz)/2 − dz² is +0.03, with z along the axis of Vzz. These counts move charge from anions to cations, so they compare only between sites with like neighbours, and to about 0.03 electron. A positive imbalance makes Vzz more positive, but uneven p orbitals, which aren't counted, often outweigh it.", "The isomer shift is against a source in Pt, from the density at the nucleus by a straight line that is fitted to the measured shifts of 12 sites. It misses those by nearly a fifth of their range, so the shift isn't given as a value.", "The remaining notes are on the crystal's structure and ground state.", "Without spin–orbit coupling, a narrow gap in r²SCAN of a compound of Sb, Te, Hg or Tl can be too wide as well as too narrow."]}, "run_times": {"this_property": ["r²SCAN single point with electric field gradients (20 atoms, 5×5×5 k-mesh): 57 s on 4 vCPUs (Intel Xeon).", "r²SCAN single point (20 atoms, 5×5×5 k-mesh): 42 s on 4 vCPUs (AMD EPYC).", "Together these used 6.6 vCPU-minutes."]}}